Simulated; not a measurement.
{"formula": "Na4InPu3S8", "space_group": "R-3m", "property": "relaxed structure and formation energy", "method": {"name": "r²SCAN", "program": "dft", "known_error": "On compounds of Pa to Cm in our tests, with or without rVV10, it missed over 50 measured formation enthalpies by 0.07 to 0.08 eV per atom and 147 volumes by 2.2% on average."}, "notes": ["A learned potential took the relaxation's first steps, and DFT finished it. No distortion of lower symmetry was looked for, except any that an order of spins or orbitals brings, so the crystal may be unstable against one.", "The values with spin–orbit coupling rest on a further run, with no atom moved and the spins started along c. All the others leave it out. With Pa to Cm we haven't tested the coupling's effect on the formation energy against measurement, and it can differ much between functionals and between programs.", "The hull is built from a list of measured and predicted phases of these elements, in the same method. Most of those were relaxed by a learned potential and then loosely by DFT, which in a few left the potential's cell as it was.", "In our tests the cohesive energies of Th to Cm missed by up to 1 eV per atom.", "The density takes Pu's mass number as 244.", "A label such as Na1 counts that element's sites, in the structure's order.", "Our list of phases has no other structure of this formula, so none was compared.", "A partly filled 5f shell has several states in r²SCAN, and a calculation can end in one that is up to 0.1 eV per atom above the lowest, with another gap and another ranking of the magnetic orders.", "The moments on plutonium are the spins alone, without the orbital moment, which opposes the spin and is usually as large or larger. The real moments on plutonium, and their order, may be quite different, or they may vanish. With five 5f electrons plutonium's real moment is about 1 μB at most, and with six it is zero, so a larger spin here doesn't mean a larger real moment.", "Plutonium has no stable isotope, so this crystal is radioactive.", "r²SCAN can give a metal moments that are too large, or that the real one lacks, and can choose the wrong order."], "caution": "Some of these results are doubtful; see the notes after them.", "structure": {"cell": {"a": 8.051, "c": 19.844}, "sites": [["Na", "3a", 0, 0, 0], ["Na", "9e", 0.5, 0, 0], ["In", "3b", 0, 0, 0.5], ["Pu", "9d", 0.5, 0, 0.5], ["S", "6c", 0, 0, 0.2441], ["S", "18h", 0.1609, 0.8391, 0.576]], "relaxed_in": "r²SCAN", "before_relaxation": {"source": "a calculated one from the Alexandria database", "space_group": "R-3m", "cell": {"a": 8.043, "c": 19.841}, "sites": [["Na", "3a", 0, 0, 0], ["Na", "9e", 0.5, 0, 0], ["In", "3b", 0, 0, 0.5], ["Pu", "9d", 0.5, 0, 0.5], ["S", "6c", 0, 0, 0.2414], ["S", "18h", 0.1642, 0.8358, 0.5751]]}}, "values": {"formation_energy_eV_per_atom": -1.709, "energy_above_hull_meV_per_atom": 21, "cohesive_energy_eV_per_atom": 4.21, "band_gap_eV": 0.0, "states_at_fermi_level_per_eV_per_atom": 0.06, "unenhanced_sommerfeld_coefficient_mJ_per_K2_per_mol_of_atoms": 0.13, "density_g_per_cm3": 5.35, "volume_Å3_per_atom": 23.2, "magnetic_order": "ferromagnetic", "kind_of_order_is_decided_in_this_method": false, "net_moment_μB_per_formula_unit": 15.0, "formation_energy_with_spin_orbit_eV_per_atom": -1.695, "band_gap_with_spin_orbit_eV": 0.0, "states_at_fermi_level_with_spin_orbit_per_eV_per_atom": 0.1, "dimensions_of_bonding": 3, "is_polar": false, "nearest_neighbours_Å": {"In–S": 2.7, "Pu–S": 2.79, "Na–S": 2.91}, "neighbours": {"Na1": "6 S at 3.00 Å [NaS₆ octahedron]", "Na2": "6 S (4 at 2.91 and 2 at 2.92 Å) [NaS₆ octahedron, angles 84 to 96°]", "In": "6 S at 2.70 Å [InS₆ octahedron]", "Pu": "6 S (2 at 2.79 and 4 at 2.81 Å) [PuS₆ octahedron, angles 84 to 96°]", "S1": "3 Pu at 2.79 Å and 3 Na at 2.92 Å", "S2": "1 In at 2.70 Å, 2 Pu at 2.81 Å and 3 Na (2 at 2.91 and 1 at 3.00 Å)"}, "lowest_mixture_of_other_formulas": [{"formula": "NaPuS2", "space_group": "R-3m", "share_of_atoms": 0.75, "formation_energy_eV_per_atom": -1.938, "structure_is_by_analogy": true}, {"formula": "NaInS2", "space_group": "R-3m", "share_of_atoms": 0.25, "formation_energy_eV_per_atom": -1.107, "structure_is_from": "the Materials Project"}], "energy_above_that_mixture_meV_per_atom": 21}, "notes_on_the_results": {"notes": ["The states at the Fermi level are averaged over about 0.1 eV. Its bands overlap so little that this average may be what gives it most of them, so they and the Sommerfeld coefficient are only rough.", "Through its 6 S, Na1 shares edges with 6 Na and 6 Pu, and corners with 6 In. Through its 6 S, Na2 shares edges with 6 Na, 2 In and 4 Pu, and corners with 6 Pu. Through its 6 S, In shares edges with 6 Na and 6 Pu, and corners with 6 Na. Through its 6 S, Pu shares edges with 6 Na, 2 In and 4 Pu, and corners with 6 Na.", "The formation energy is relative to bcc Na, tetragonal In, distorted δ-Pu (not its usual form, antiferromagnetic in r²SCAN, unlike the real metal) and orthorhombic S₈.", "The magnetic order is undecided, since the lowest states are too close to rank with confidence.", "Any gap is under 0.05 eV, as the valence and conduction bands touch or nearly do. r²SCAN puts the filled 5f levels of plutonium too high and the empty ones too low, which can close a gap, and then makes its magnetic order unreliable.", "With spin–orbit coupling it has no gap, as the valence and conduction bands, of both spins together, overlap by at least 0.03 eV. Without it there is none, as they touch.", "Its bands, in r²SCAN, touch or overlap only slightly, and that functional can close a real gap."]}, "run_times": {"relaxation_and_ground_state": ["The learned potential PET-OMat, first guess at the structure, which DFT may not use (16 atoms): 14 s on 4 vCPUs (Intel Xeon).", "r²SCAN single point, 2 runs (16 atoms, spin-polarised): 51 s (3×3×3 k-mesh) and 52 s (98 k-points, light settings) on 4 vCPUs (Intel Xeon).", "r²SCAN single point, 13 runs (spin-polarised): from 13 s (16 atoms, 128 k-points, light settings) to 12 min (32 atoms, 64 k-points, light settings) on 16 vCPUs (Intel Xeon), summing to 33 min.", "r²SCAN relaxation (16 atoms, 5×5×5 k-mesh, spin-polarised, 6 steps): 2.3 min on 16 vCPUs (Intel Xeon).", "r²SCAN single point with band energies, 4 runs (16 atoms, 784 k-points, spin-polarised): from 88 s (bands at 7 k-points) to 2.7 min (bands at 65 k-points) on 16 vCPUs (Intel Xeon), summing to 8.2 min.", "r²SCAN single point with density of states (16 atoms, 4×4×4 k-mesh, 8×8×8 k-mesh for the density of states, spin-polarised): 35 s on 16 vCPUs (Intel Xeon).", "r²SCAN+SOC single point with density of states (16 atoms, 4×4×4 k-mesh, 8×8×8 k-mesh for the density of states): 8.0 min on 16 vCPUs (Intel Xeon).", "r²SCAN+SOC single point with band energies (16 atoms, 4×4×4 k-mesh, bands at 15 k-points): 6.5 min on 16 vCPUs (Intel Xeon).", "Together these used 16 vCPU-hours."]}}